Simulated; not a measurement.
{"formula": "CaMg2WN4", "space_group": "Pmn2_1", "property": "Seebeck coefficient against doping and temperature", "of": {"carriers": "holes"}, "method": {"name": "Boltzmann equation at a constant relaxation time, on r²SCAN's bands with spin–orbit coupling", "program": "The DFT code and BoltzTraP2 26.3.1", "known_error": "In our only tests with gaps over 1 eV in r²SCAN, on three oxides and TiCoSb, whose gaps reach 2.2 eV, it fell short of all 14 measured coefficients, typically by a third."}, "notes": ["BoltzTraP2 interpolated the bands from 234 k-points that symmetry leaves distinct, and misses further points near the edges by about 2 meV.", "Each mass is that of one parabolic band with as many holes and the same conductivity or Seebeck coefficient.", "The values without an axis are for grains of all orientations side by side.", "While one sign of carrier conducts, the coefficient depends on how the relaxation time changes with energy, and not on its length. The second set of values has scattering in proportion to the density of states, which in doped crystals missed measurements by more, nearly always falling short, and sometimes had the wrong sign.", "Doping only moves the Fermi level in the static crystal's bands, which is crude at 10²¹ per cm³. Phonon drag and polarons are left out, and whether the crystal can be so doped or so heated isn't calculated.", "The remaining notes are on the crystal's structure and ground state.", "The gap in r²SCAN is typically 20 to 30% too narrow, by our tests."], "caution": "Some of these results are doubtful; see the notes after them.", "structure": {"cell": {"a": 7.197, "b": 5.845, "c": 5.335}, "sites": [["Ca", "2a", 0, 0.1694, 0], ["Mg", "4b", 0.2469, 0.3308, 0.4832], ["W", "2a", 0, 0.8134, 0.474], ["N", "2a", 0, 0.1323, 0.5401], ["N", "2a", 0, 0.7845, 0.1272], ["N", "4b", 0.2122, 0.6686, 0.5949]], "relaxed_in": "r²SCAN", "starting_structure": "a calculated one from the Alexandria database"}, "values": {"net_doping_per_cm3": [1e+18, 1e+19, 1e+20, 1e+21], "seebeck_coefficient_microvolt_per_K": {"300 K": [749, 552, 358, 186], "600 K": [840, 642, 444, 248], "900 K": [871, 673, 475, 276]}, "seebeck_coefficient_with_scattering_by_density_of_states_microvolt_per_K": {"300 K": [607, 410, 223, 97], "600 K": [760, 561, 366, 187], "900 K": [828, 630, 433, 242]}, "seebeck_coefficient_by_axis_microvolt_per_K": {"a": {"300 K": [775, 577, 383, 203], "600 K": [850, 652, 453, 256], "900 K": [873, 675, 476, 277]}, "b": {"300 K": [711, 513, 320, 156], "600 K": [816, 618, 421, 229], "900 K": [856, 658, 460, 263]}, "c": {"300 K": [769, 571, 376, 193], "600 K": [849, 650, 452, 256], "900 K": [883, 685, 487, 289]}}, "conductivity_over_relaxation_time_1e18_per_ohm_m_s": {"300 K": [0.0079, 0.078, 0.77, 7.1], "600 K": [0.006, 0.06, 0.6, 5.8], "900 K": [0.0049, 0.049, 0.49, 4.7]}, "conductivity_over_relaxation_time_by_axis_1e18_per_ohm_m_s": {"a": {"300 K": [0.0094, 0.094, 0.94, 9.4], "600 K": [0.0084, 0.084, 0.83, 8.2], "900 K": [0.007, 0.07, 0.7, 6.8]}, "b": {"300 K": [0.0089, 0.089, 0.85, 6.7], "600 K": [0.0053, 0.053, 0.52, 4.8], "900 K": [0.0039, 0.039, 0.39, 3.7]}, "c": {"300 K": [0.0053, 0.053, 0.52, 5.2], "600 K": [0.0044, 0.044, 0.44, 4.3], "900 K": [0.0038, 0.038, 0.38, 3.7]}}, "fermi_level_below_the_valence_band_top_eV": {"300 K": [-0.14, -0.08, -0.02, 0.05], "600 K": [-0.37, -0.25, -0.13, 0.0], "900 K": [-0.61, -0.44, -0.26, -0.07]}, "conductivity_mass_in_electron_masses": {"300 K": [3.6, 3.6, 3.6, 4.0], "600 K": [4.7, 4.7, 4.7, 4.9], "900 K": [5.7, 5.7, 5.8, 5.9]}, "seebeck_mass_in_electron_masses": {"300 K": [7.3, 7.3, 7.5, 8.5], "600 K": [7.3, 7.3, 7.3, 7.2], "900 K": [6.2, 6.2, 6.2, 6.0]}, "highest_power_factor_over_relaxation_time_1e10_W_per_m_K2_s": {"300 K": 25, "600 K": 36, "900 K": 36}, "doping_at_that_power_factor_per_cm3": {"300 K": 1e+21, "600 K": 1e+21, "900 K": 1e+21}, "seebeck_coefficient_at_that_power_factor_microvolt_per_K": {"300 K": 186, "600 K": 248, "900 K": 276}, "gap_of_these_bands_eV": 3.76}, "ground_state": {"method": "r²SCAN", "program": "dft", "energy_above_hull_meV_per_atom": 1, "magnetic_order": "none"}, "notes_on_the_results": {"notes": ["The bands have a gap of 3.76 eV, against a gap of 3.77 eV without spin–orbit coupling.", "Within 0.3 eV of their top, the valence bands have maxima at the zone-boundary point k = (0, 0.5, 0) (one valley), at the zone-boundary point k = (0, 0.5, 0) (one valley, 0.04 eV lower), at a point near k = (0, 0.42, 0.36) (2 valleys, 0.05 eV lower), at the zone-boundary point k = (0, 0.5, 0.5) (one valley, in one spin–orbit branch, 0.10 eV lower) and further off at other points. Here k is in the reciprocal axes of the conventional cell. Valleys with a barrier of under 15 meV between them count as one. Where the coupling parts the spins, a valley that is named for a point may lie beside it.", "The highest power factor is sought among the dopings of 10¹⁷ to 10²¹ per cm³ that give the coefficient the carriers' own sign, and leave the Fermi level within 0.5 eV of the gap. At 300, 600 and 900 K it is still rising at one of those limits."]}, "run_times": {"this_property": ["r²SCAN+SOC single point with band energies, 3 runs (16 atoms, 48 k-points): from 22 s (bands at 17 k-points) to 1.7 min (bands at 211 k-points) on 16 vCPUs (AMD EPYC), summing to 2.5 min.", "BoltzTraP2, band interpolation and Boltzmann transport (16 atoms, 34 bands, 234 irreducible k-points): 14 s on 4 vCPUs (AMD EPYC).", "BoltzTraP2, band interpolation and search for valleys (16 atoms, 34 bands, 234 irreducible k-points): 5 s on 4 vCPUs (AMD EPYC).", "Together these used 41 vCPU-minutes."]}}